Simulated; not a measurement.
{"formula": "KLiNpTe3", "space_group": "P2_1/m", "property": "Mössbauer parameters", "of": {"nucleus": "237Np"}, "method": {"name": "r²SCAN+rVV10", "program": "dft", "known_error": "In our tests its isomer shifts missed 6 measured ones by 6 mm/s on average, of a range of 92."}, "notes": ["The parameters are for atoms at rest. They are calculated with harder PAW data than usual. Velocities are for the γ ray of 59.54 keV. The coupling is eQVzz, for the ground level's tabulated quadrupole moment Q of +3886 mb (Stone, IAEA, INDC(NDS)-0833, 2021).", "The isomer shift is against NpAl₂, from the density at the nucleus by a straight line that is fitted to the measured shifts of 6 sites. So few sites, of which only one is in a metal, make the known error itself unsure. The one of Np(VI) was missed by 16 mm/s when it was left out of the fit. We haven't compared this nucleus's calculated couplings with measured ones.", "Spin–orbit coupling is left out, which can move the gradients at and beside Np and Te. In our tests it moved some heavy elements' by next to nothing, and Bi's in Bi₂Se₃ by over half.", "The gradients are those of the magnetic state, whose order, uneven filling of the orbitals or slight distortion can give a site a gradient or an asymmetry that the structure's symmetry forbids.", "The remaining notes are on the crystal's structure and ground state.", "A partly filled 5f shell has several states in r²SCAN, and a calculation can end in one that is up to 0.1 eV per atom above the lowest, with another gap and another ranking of the magnetic orders.", "The ground state's moments on neptunium are the spins alone, without the orbital moments that spin–orbit coupling brings. The real moments on neptunium, and their order, may be quite different, or they may vanish.", "With moments on an open 5f shell, the gap in r²SCAN+rVV10 was typically one to two thirds of HSE06's in our tests, both without spin–orbit coupling, which may narrow them.", "r²SCAN+rVV10 can choose the wrong magnetic order, or give one to a crystal that really has none."], "caution": "The crystal's structure or ground state is in some doubt; see the notes after the results.", "structure": {"cell": {"a": 9.401, "b": 4.513, "c": 10.013, "beta": 105.47}, "sites": [["K", "2e", 0.2023, 0.25, 0.2528], ["Li", "2e", 0.0808, 0.25, 0.5912], ["Np", "2e", 0.6801, 0.25, 0.156], ["Te", "2e", 0.1109, 0.25, 0.8729], ["Te", "2e", 0.5443, 0.25, 0.8376], ["Te", "2e", 0.7773, 0.25, 0.4642]], "relaxed_in": "r²SCAN+rVV10", "starting_structure": "a calculated one from the Alexandria database"}, "values": {"sites": {"Np": {"isomer_shift_mm_per_s": 7, "quadrupole_coupling_mm_per_s": null}}}, "ground_state": {"method": "r²SCAN+rVV10", "program": "dft", "energy_above_hull_meV_per_atom": 45, "magnetic_order": "antiferromagnetic"}, "notes_on_the_results": {"notes": ["At Np the calculation gives a quadrupole coupling eQVzz of +14.01 mm/s, from Vzz = +7.16 at 84° to its shortest bond (to Te) and η = 0.56, with Vzz in 10²¹ V/m².", "No quadrupole coupling is given as a value, since the f shell may be partly filled, and this calculation can't be relied on for which of its orbitals are filled.", "No hyperfine field is given, since at Np it usually comes mostly from the 5f electrons' orbital moment, which needs spin–orbit coupling.", "The remaining notes are on the crystal's structure and ground state.", "The ground state's band edges weren't searched for again with spin–orbit coupling, so its gap with that may be too wide."]}, "run_times": {"this_property": ["r²SCAN+rVV10 single point with electric field gradients (24 atoms, 48 k-points, spin-polarised, 800 eV cutoff): 8.1 min on 32 vCPUs (AMD EPYC)."]}}